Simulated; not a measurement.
{"film": "amorphous In–Ga–Zn oxide (In:Ga:Zn = 1:4:1)", "defect": "one F in place of an O", "series": "F atoms in place of O in amorphous In–Ga–Zn oxide (In:Ga:Zn = 1:4:1), from site to site", "method": "Plane-wave PAW DFT in our DFT code, at the one k-point (¼, ¼, ¼) and at the film's own fixed lattice. r²SCAN found the structures, with the middle of a smooth cutoff at 330 eV in the searches and then at 540 eV. HSE06, DD-PBE0 and HISS are single points at those structures, at 510 eV. DD-PBE0 has 1/ε∞ = 0.294 of exact exchange, by the film's calculated ε∞, and HISS is a double range-separated hybrid. An even number of electrons was relaxed without spin, and then tested for a lower magnetic state in r²SCAN, but not in the hybrids. \"HSE06, relaxed\" is no single point, but has each structure converged again in HSE06. At each charge DFT relaxed starting structures about the site. Where a first round of those gave a form of the wanted sort, with an even number of electrons, a learned potential proposed more. The lowest form of that sort was taken, which needn't be the lowest in the cell. Where hops were searched, it then settled, step by step, into any lower minimum that it reaches with its charge kept, either over less than 0.2 eV or, if that minimum is no hop away, by a way no higher than its lowest hop. The film wasn't annealed about it. At +1 it's the ion F⁻ at the chosen O's site, or within 2.5 Å of it. At −1, r²SCAN searched for a form that traps two further electrons on metals, of which one lies within 4.2 Å of that site or of the ion. Where there is none, or the level (+1/−1) lies over the conduction edge, it's a shallow donor as far as this search shows, and any such trap is at most metastable. Its starts had the ion at or beside its site, so that form and level are for an ion that has had no time to diffuse away. Parting into a neutral vacancy and a distant ion is often lower, and is estimated apart, where both were calculated. That adds the vacancy's formation energy to that of the added ion that is its cell's lowest in r²SCAN, with no interaction or barrier. Charge 0 wasn't searched, since all three traps of one electron that we tested gave it to the band in a larger cell. A formation energy has the Fermi level at the same method's conduction edge, counts F from ½F₂ and O from ½O₂ at rest, and has Kumagai and Oba's correction for a charge's images. A level (q/q′) is the Fermi level at which those charges' lowest forms tie. Unless they say otherwise, levels are counted from the same method's conduction edge in the perfect cell, with its atoms at rest, so a positive one is in the band. The valence edge is that cell's highest filled level, and a level under it means that the holes would rather be in the band. Two charges' forms may lie at different places, and what is calculated from both then includes the energy of that move. The edges are from a 2×2×2 mesh through Γ. Electrons that spread over more than a quarter of the atoms are the band's, and give no value. Atoms' charges and spins, lengths and harmonic wavenumbers are r²SCAN's, the last with all but the defect's own atoms held. A free energy adds the ideal gases, those atoms' modes and an O₂'s spin states, less the chosen O's three modes for each O of the film that those atoms include or replace, and no other change in the film's vibrations or edges. To see whether the glass itself had relaxed, each of r²SCAN's forms was undone and relaxed, which can miss a gain. A form one hop away wasn't, and may include one. It's the end of a hop that was recorded, and others may end lower. In, Ga and Zn count as bonded to O, F or N within 2.65, 2.35 and 2.5 Å, and to Cl within 0.35 more. Two anions are bonded within 2.1 Å, or 2.3 with Cl. A metal's count of O leaves out an added O₂. Its bond to O is broken or made if it passes that length by 0.15 Å on both sides. Coordinates are in Å from the middle of the defect's anions, or from the O that has most of a lone hole, as are a form's distances to the chosen site and to other forms. The film's change leaves out any atom that is added or taken out, with its bonds.", "film's_making": "The film is modelled by 8 cubic, periodic and stoichiometric cells of 174 atoms, with no surface and no hydrogen of their own. A learned potential cooled each from a melt, at 10 K/ps from 1,900 to 700 K, at no pressure. r²SCAN relaxed the cells to zero pressure, though a cube keeps a shear stress of about 1 GPa, and aged them: it put a vacancy (neutral, and +2) or a proton at each O, or a hydride beside each metal atom, relaxed, undid that and relaxed again, and kept any form that was over 0.04 eV lower with no O–O or metal–metal bond. A wider search can still find lower ones. A sputtered or ALD film isn't made so, and its structure may differ.", "known_errors": "At 30 sites of ten such defects in three compositions, r²SCAN's search was repeated with up to twice the starts and other random shakes. Of their 55 forms, 51 kept their energy within 0.05 eV. The other four differed by 0.3 to 0.5 eV (20 to 35% of r²SCAN's mean gap), two each way, so a search can miss a lower form. The two that fell were among the five traps beside F or Cl, so the level (+1/−1) may well be too high, there by 0.15 eV. In cells four times as large, relaxed again in r²SCAN at the lower cutoff and with no new search, 55 formation energies moved by 0.13 eV, and 39 levels by 0.12 (root mean squares; both about 9% of that gap). Those of charged added O, of two holes and of two trapped electrons moved by up to 0.5. At the same structures, 16 r²SCAN levels differed in VASP by 0.04 eV, and 47 formation energies by 0.08 (root mean squares; 3 and 6% of that gap). From each method's conduction edge, 27 two-electron levels of added O, and of N, F or Cl in an O's place, lay on average 0.60 eV higher in r²SCAN than in the RPA with G₀W₀'s edge, and 0.42 higher in HSE06 (20 and 14% of G₀W₀'s gap). DD-PBE0's and HISS's differed from the RPA's by 2 and 4% of it (root mean squares).", "lab_check": "No energy or level of this defect in an amorphous film was compared with a measurement, so those and their trends with composition are unchecked. In crystals, the enthalpies of making ZnF₂ and GaF₃ from their metals' oxides and F₂, with O₂ given off, were compared with measured ones, at 298 K and with r²SCAN's harmonic modes. HSE06's were 2.5% off (0.05 eV for each F; a root mean square), within our bar of 0.2 eV, r²SCAN's and DD-PBE0's 3%, and HISS's 6%. In crystalline In₂O₃ and ZnO, r²SCAN's search found no form that traps further electrons. That agrees with measured films of In₂O₃ and (Mg,Zn)O, in which F is a shallow donor, though most of their F gives no carrier. HSE06's gap of amorphous InGaZnO₄ is 21% under measured ones, and DD-PBE0's and HISS's are 8 to 9% over.", "cell": {"atoms": "In12 Ga48 Zn12 O102", "side_Å": 12.86, "film's_density_g/cm³": 5.53}, "site": "cell 5, site 85 (InGa2), an O that was chosen at random, apart from its cell's others", "that_O_in_the_perfect_film": {"its_metals_(and_how_many_O_each_has)": "Ga at 1.87 Å (5 O), Ga at 2.10 Å (5 O), In at 2.18 Å (6 O)", "Bader_charge_e": -1.31, "electron's_potential_energy_over_the_mean_at_O_eV": 0.67, "atoms_within_3.5_Å_of_it_xyz": "O 0.00 0.00 0.00; Ga 1.77 -0.55 -0.22; Ga -0.25 1.80 1.05; In -1.68 -1.40 0.02; O 1.37 2.38 0.40; O -0.23 1.03 2.72; O -2.01 2.16 0.41; O -2.52 -0.05 -1.61; O 1.83 -2.36 0.46; O -2.37 -0.50 1.81; O 2.61 -0.11 1.54; O 1.90 -1.54 -1.93; Ga -2.41 1.75 -1.31; O -0.82 -3.03 1.04; O 3.16 0.81 -0.89; Ga 1.50 0.41 3.04; O 0.54 -1.39 3.09; Ga 0.76 -2.76 1.91; Ga -1.19 -0.66 3.19"}, "cell's_gap_eV": {"r²SCAN": 1.69, "HSE06": 2.87, "DD-PBE0": 4.02, "HISS": 3.81, "HSE06, relaxed": 2.9}, "calculated_static_permittivity_in_the_correction": 11.9, "charges": [{"charge": "+1", "starting_structures": "22", "it_is": "a fluoride ion", "its_anions": [{"atom": "F", "its_metals_(and_how_many_O_each_has)": "Ga at 1.97 Å (5 O), Ga at 2.15 Å (4 O)", "Bader_charge_e": -0.81}], "from_the_chosen_site_Å": 0.87, "film's_change": {"furthest_move": "Ga by 1.39 Å", "move_over_0.5_Å": "3 Ga", "bonds_broken": "2 In–O and 2 Ga–O", "bonds_made": "1 In–O and 3 Ga–O"}, "atoms_within_3.5_Å_xyz": "F 0.00 0.00 0.00; Ga 1.78 -0.79 0.24; Ga 0.89 1.72 -0.94; O 0.41 2.46 0.76; O 2.51 0.94 -0.36; O 1.51 -1.68 -1.54; O 0.58 0.95 -2.54; O 1.20 -2.42 0.94; O 2.07 -0.05 2.10; In -2.65 -1.46 0.60; Ga -1.06 2.29 1.86; O -2.99 0.07 -0.98; In 0.22 -1.05 -3.10", "its_own_atoms'_wavenumbers_cm⁻¹": [345, 255, 218], "formation_energy_eV": {"r²SCAN": -1.65, "HSE06": -1.59, "DD-PBE0": -1.21, "HISS": -1.49, "HSE06, relaxed": -1.56}, "of_which_the_images'_correction_in_r²SCAN_eV": 0.1, "to_add_for_a_free_energy_eV": {"against": "1 bar of F₂ and 0.2 bar of O₂", "100 °C": -0.06}}, {"charge": "−1", "starting_structures": "45, of which 30 shared their charge with a band, or had no bond to hold it", "it_is": "a fluoride ion, with two electrons trapped near it", "its_anions": [{"atom": "F", "its_metals_(and_how_many_O_each_has)": "Ga at 1.91 Å (5 O), In at 2.43 Å (5 O)", "Bader_charge_e": -0.81}], "trapped_electrons": {"of_the_highest_filled_level": "Ga with 3 O has 19% (and gains 0.64 e), Ga with 3 O has 19% (and gains 0.56 e)", "closest_of_those_metals": "Ga–Ga at 2.42 Å, against 3.19 in the perfect film"}, "from_the_chosen_site_Å": 0.66, "film's_change": {"furthest_move": "O by 1.21 Å", "move_over_0.5_Å": "2 O and 1 Ga", "bonds_broken": "2 Ga–O", "bonds_made": "1 In–O"}, "atoms_within_3.5_Å_xyz": "F 0.00 0.00 0.00; Ga 1.89 -0.29 -0.01; In -2.16 -1.06 0.33; O 1.65 -2.03 0.73; O 1.78 -1.20 -1.75; O -2.59 0.48 -1.15; Ga -0.50 2.54 1.37; O 2.33 0.32 1.80; Ga -1.99 2.19 -0.50; O -1.08 -2.58 1.26; Ga 0.47 -2.27 2.14; O -2.52 0.15 1.98; O 2.89 1.30 -0.64; O 1.24 2.91 0.86; O -0.45 1.55 2.95; Ga 1.44 -2.98 -0.85; O 0.23 -0.89 3.31; In 0.60 -0.52 -3.36; O 1.15 1.53 -2.92", "its_own_atoms'_wavenumbers_cm⁻¹": [399, 189, 170], "trapped_electrons'_Kohn–Sham_level_from_the_conduction_edge_eV": {"r²SCAN": -0.86, "HSE06": -1.61, "DD-PBE0": -2.64, "HISS": -2.27, "HSE06, relaxed": -1.61}, "formation_energy_eV": {"r²SCAN": 0.67, "HSE06": 0.45, "DD-PBE0": -0.02, "HISS": 0.19, "HSE06, relaxed": 0.41}, "of_which_the_images'_correction_in_r²SCAN_eV": 0.1, "to_add_for_a_free_energy_eV": {"against": "1 bar of F₂ and 0.2 bar of O₂", "100 °C": -0.07}}], "between_the_charges'_forms_in_r²SCAN_Å": {"+1 and −1": 0.6}, "levels_from_the_conduction_edge_eV": {"(+1/−1)": {"r²SCAN": 1.16, "HSE06": 1.02, "DD-PBE0": 0.6, "HISS": 0.84, "HSE06, relaxed": 0.98}}, "stablest_of_these_charges_at_the_conduction_edge,_before_any_hop": {"r²SCAN": "+1", "HSE06": "+1", "DD-PBE0": "+1", "HISS": "+1", "HSE06, relaxed": "+1"}, "those_methods_agree_on_it": true, "formation_energy_of_this_site's_bare_vacancy,_before_any_settling_elsewhere,_by_charge_eV": {"+2": {"r²SCAN": 3.06, "HSE06": 3.11, "DD-PBE0": 4.01, "HISS": 3.79, "HSE06, relaxed": 3.15}, "0": {"r²SCAN": 3.9, "HSE06": 3.65, "DD-PBE0": 3.71, "HISS": 3.98, "HSE06, relaxed": 3.64}}, "energy_of_filling_it_from_½F₂,_with_electrons_at_the_conduction_edge_eV": {"from charge 0 to +1": {"r²SCAN": -5.55, "HSE06": -5.24, "DD-PBE0": -4.92, "HISS": -5.47, "HSE06, relaxed": -5.2}, "from charge +2 to +1": {"r²SCAN": -4.71, "HSE06": -4.69, "DD-PBE0": -5.22, "HISS": -5.28, "HSE06, relaxed": -4.71}}, "if_it_parts_into_that_vacancy_and_a_distant_ion": {"added_ions_compared_in_this_cell": 2, "formation_energy_of_the_lowest_at_−1_eV": {"r²SCAN": -3.32, "HSE06": -3.32, "DD-PBE0": -3.87, "HISS": -3.98, "HSE06, relaxed": -3.34}, "its_sum_with_the_neutral_vacancy's_eV": {"r²SCAN": 0.58, "HSE06": 0.33, "DD-PBE0": -0.16, "HISS": 0.0, "HSE06, relaxed": 0.3}, "that_sum_over_the_searched_form_at_−1_eV": {"r²SCAN": -0.09, "HSE06": -0.12, "DD-PBE0": -0.14, "HISS": -0.19, "HSE06, relaxed": -0.11}, "level_(+1/−1)_with_that_sum,_from_the_conduction_edge_eV": {"r²SCAN": 1.11, "HSE06": 0.96, "DD-PBE0": 0.53, "HISS": 0.74, "HSE06, relaxed": 0.93}}, "notes": ["At charge +1, this is the form into which it settled while its hops were searched, 0.08 eV under the first search's lowest in r²SCAN. ", "In r²SCAN, HSE06, DD-PBE0, HISS and relaxed HSE06 it's a shallow donor here, unless the ion can leave its site behind, and this form at −1 is at most metastable."], "note_on_the_runs": "A run of rough relaxations has up to four, with the time of all and the steps of the longest.", "run_times": ["rough r²SCAN relaxations of a search, in our DFT code, 24 runs (174 atoms): 72 to 2,647 s each on 4 vCPUs (AMD EPYC, Intel Xeon).", "relaxations with a learned potential, and not DFT (174 atoms): 6 s on one shared H100.", "r²SCAN relaxation and single point, in our DFT code, 5 runs (174 atoms): 223 to 605 s each on 8 vCPUs (AMD EPYC, Intel Xeon).", "single points in HSE06, DD-PBE0, HISS, with the search for lower states, in our DFT code, 4 runs (174 atoms): 41 to 49 s each on one H100.", "HSE06 relaxation and single point, in our DFT code, 4 runs (174 atoms): 23 to 31 s each on one H100.", "r²SCAN force constants by finite differences, in our DFT code, 4 runs (174 atoms): 227 to 530 s each on 8 vCPUs (AMD EPYC, Intel Xeon).", "the molecule F₂ in each method, with its modes, in our DFT code (2 atoms): 341 s on 8 vCPUs (Intel Xeon).", "the molecule O₂ in each method, in our DFT code (2 atoms): 68 s on one H200.", "single points in r²SCAN, HSE06, DD-PBE0, HISS, with the search for lower states, in our DFT code (174 atoms): 129 s on one H100.", "single points in HSE06, with the search for lower states, in our DFT code (174 atoms): 39 s on one H100."]}